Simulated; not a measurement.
{"formula": "Cu4O(AsO4)2", "space_group": "Pnma", "property": "a calculation that gave no result", "of": {"calculation": "magnetocrystalline anisotropy", "settings": {"functional": "r2SCAN", "self-consistent": false}}, "method": {"name": "magnetocrystalline anisotropy, for the crystal as relaxed in r²SCAN+U (U = 3 eV on Cu)", "program": "dft"}, "notes": ["The remaining notes are on the crystal's structure and ground state.", "In our tests on ten oxides and oxychlorides of divalent Cu, the gap in r²SCAN with a U missed measured ones by 0.4 eV on average, and was from 1.0 too narrow to 0.4 too wide.", "r²SCAN+U can choose the wrong magnetic order, or give one to a crystal that really has none."], "caution": "The crystal's structure or ground state is in some doubt; see the notes after the results.", "structure": {"cell": {"a": 8.265, "b": 6.382, "c": 13.923}, "sites": [["Cu", "4c", 0.0814, 0.25, 0.0847], ["Cu", "4c", 0.3646, 0.25, 0.9461], ["Cu", "8d", 0.1445, 0.0064, 0.6543], ["As", "4c", 0.1594, 0.25, 0.414], ["As", "4c", 0.4999, 0.25, 0.6572], ["O", "4c", 0.0979, 0.25, 0.5314], ["O", "4c", 0.1116, 0.25, 0.7395], ["O", "4c", 0.1305, 0.25, 0.9361], ["O", "4c", 0.3124, 0.25, 0.0872], ["O", "4c", 0.3571, 0.25, 0.4014], ["O", "8d", 0.0888, 0.0265, 0.3614], ["O", "8d", 0.1181, 0.5348, 0.1506]], "relaxed_in": "r²SCAN+U (U = 3 eV on Cu)", "starting_structure": "a measured one from the Crystallography Open Database"}, "ground_state": {"method": "r²SCAN+U", "program": "dft", "energy_above_hull_meV_per_atom": 8, "magnetic_order": "antiferromagnetic"}, "notes_on_the_results": {"notes": ["The anisotropy is not settled, since second variation couldn't be solved, and self-consistent runs alone aren't made for an order of so low a symmetry. The finest k-mesh has 12 points, with a smearing of 0.05 eV.", "The remaining notes are on the crystal's structure and ground state.", "In its magnetic order, a distortion shifts atoms by up to 0.02 Å, which is averaged out in the structure that is given."]}, "run_times": {"this_calculation": ["r²SCAN single point with force-theorem magnetic anisotropy, stopped by an error (120 atoms, 12 k-points, spin-polarised): 8.9 min on 16 vCPUs (AMD EPYC).", "r²SCAN single point (120 atoms, 12 k-points, spin-polarised): 4.7 min on 16 vCPUs (Intel Xeon).", "pymatgen, Ewald sums of magnetic dipoles: 2 s on 4 vCPUs (AMD EPYC).", "Together these used 3.6 vCPU-hours."]}}